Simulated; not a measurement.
{"formula": "AgNiCo3O8", "space_group": "C2/m", "property": "effective masses", "method": {"name": "r²SCAN+U without spin–orbit coupling or phonons, as the bare bands' conductivity masses, averaged over each edge's carriers at 300 K", "program": "The DFT code and BoltzTraP2 26.3.1", "known_error": "Our tests don't cover masses that fail their checks, or that are from a gap under 0.1 eV."}, "notes": ["These masses can depend strongly on the U, and with the same U two codes differed by a quarter in one of our tests. Real carriers in such a crystal may hop as small polarons, which are left out.", "The remaining notes are on the crystal's structure and ground state.", "In our tests on oxides, the gap in r²SCAN with a U missed measured ones by 0.5 eV on average, and was about as often too wide as too narrow.", "r²SCAN+U can choose the wrong magnetic order, or give one to a crystal that really has none.", "With a U, an order of the d orbitals can distort a crystal far more than it really does."], "caution": "Some of these results are doubtful; see the notes after them.", "values": {"electron_mass_mₑ": null, "hole_mass_mₑ": null}, "structure": {"cell": {"a": 9.817, "b": 5.621, "c": 5.834, "beta": 112.4}, "sites": [["Ag", "2a", 0, 0, 0], ["Ni", "2d", 0, 0.5, 0.5], ["Co", "2c", 0, 0, 0.5], ["Co", "4f", 0.25, 0.25, 0.5], ["O", "4i", 0.207, 0, 0.6735], ["O", "4i", 0.2951, 0, 0.3291], ["O", "8j", 0.0451, 0.2398, 0.3141]], "relaxed_in": "r²SCAN+U (U = 2.4 eV on Ni and 2.3 eV on Co)", "starting_structure": "a calculated one, made by putting other elements into a structure from the Materials Project or the Crystallography Open Database and relaxing it with the learned potential PET-OMat"}, "ground_state": {"method": "r²SCAN+U", "program": "dft", "energy_above_hull_meV_per_atom": 108, "magnetic_order": "antiferromagnetic"}, "notes_on_the_results": {"notes": ["Carrier masses, by BoltzTraP2 on the DFT code's bands in r²SCAN+U without spin–orbit coupling, whose gap is 0.06 eV. They are averaged over the carriers in all of a band edge's valleys at 300 K, with one relaxation time. The figures in these notes are only a guide, and aren't given as values.", "Electrons: 0.32 mₑ along b, 0.46 at 6° from c and 1.52 at 6° from the normal to the bc plane, with a harmonic mean of 0.50. Their density-of-states mass, with all bands and valleys, is 1.52 mₑ. At the edge's own wavevector, the next band of its spin lies 0.78 eV higher. Among the states within 0.1 eV of the edge, that vertical distance falls to about 0.64 eV.", "Holes: 0.84 mₑ along b, 1.40 at 2° from the normal to the ab plane and 26.6 at 2° from a, with a harmonic mean of 1.54. Their density-of-states mass, with all bands and valleys, is 3.34 mₑ. At the edge's own wavevector, the next band of its spin lies 1.05 eV lower. Among the states within 0.1 eV of the edge, that vertical distance falls to about 0.49 eV.", "The magnetic cell is twice as large as the crystal's primitive cell. That folds the bands, so the next band can be the same one, brought from another wavevector.", "With a gap under 0.1 eV the masses are unsure, since a slight error in the levels could close it, or change a light mass greatly.", "The remaining notes are on the crystal's structure and ground state.", "The crystal's relaxation began in space group R-3m with 13 atoms in the primitive cell, and didn't keep that symmetry."]}, "run_times": {"this_property": ["r²SCAN+U single point with band energies, 7 runs (26 atoms, 288 k-points, spin-polarised): from 47 s (bands at 1 k-point) to 3.2 min (bands at 284 k-points) on 16 vCPUs, summing to 12 min.", "BoltzTraP2, band interpolation and Boltzmann transport (26 atoms, 6 bands, 716 irreducible k-points): 27 s on 4 vCPUs (Intel Xeon).", "Together these used 3.2 vCPU-hours."]}}